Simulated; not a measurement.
{"formula": "AlPSe3", "space_group": "C2/m", "property": "band gap", "method": {"name": "HSE06, without phonons or spin–orbit coupling, but for the values that name the coupling", "program": "dft", "known_error": "In our tests on 150 semiconductors to which it gave 1 to 4 eV, HSE06 missed the measured gap by 0.3 eV on average, and was up to about 1 eV too narrow in ionic ones."}, "notes": ["Coordinates of k are in the reciprocal axes of the conventional cell."], "values": {"band_gap_eV": 1.39, "gap_type": "direct", "valence_top_at": "zone-boundary point k = (1, 0, −0.5)", "conduction_bottom_at": "zone-boundary point k = (1, 0, −0.5)", "least_direct_gap_eV": 1.39, "band_gap_with_spin_orbit_eV": 1.39}, "structure": {"cell": {"a": 17.041, "b": 3.461, "c": 10.063, "beta": 119.92}, "sites": [["Al", "4i", 0.1631, 0, 0.411], ["P", "4i", 0.4497, 0, 0.2476], ["Se", "4i", 0.1364, 0, 0.9165], ["Se", "4i", 0.299, 0, 0.3894], ["Se", "4i", 0.4281, 0, 0.7921]], "relaxed_in": "r²SCAN+rVV10", "starting_structure": "a calculated one from the Alexandria database"}, "ground_state": {"method": "r²SCAN+rVV10", "program": "dft", "energy_above_hull_meV_per_atom": 107, "band_gap_eV": 0.88, "magnetic_order": "none"}, "notes_on_the_results": {"notes": ["Spin–orbit coupling doesn't change the gap in r²SCAN on this structure, and so is taken not to change HSE06's."]}, "run_times": {"this_property": ["HSE06 single point with band energies, 2 runs (10 atoms, 81 k-points): 13 s (bands at 4 k-points) and 18 s (bands at 1 k-point) on 16 vCPUs (AMD EPYC).", "r²SCAN single point, 2 runs (10 atoms): 8 s (40 k-points) and 13 s (144 k-points) on 4 vCPUs (AMD EPYC).", "r²SCAN single point with band energies (10 atoms, 108 k-points, bands at 158 k-points): 13 s on 16 vCPUs (AMD EPYC).", "r²SCAN single point with band energies, 4 runs (10 atoms, 108 k-points): from 10 s (bands at 6 k-points) to 17 s (bands at 27 k-points) on 4 vCPUs (AMD EPYC), summing to 54 s.", "r²SCAN+SOC single point with band energies (10 atoms, 81 k-points, with a search for the band edges over many further k-points): 9 s on 16 vCPUs (AMD EPYC).", "Together these used 19 vCPU-minutes.", "Of these, the runs added for a study of the band edges with spin–orbit coupling (methods run: r²SCAN, r²SCAN+SOC) used 11 vCPU-minutes.", "A calculation may also rest on runs that weren't added for it."]}}